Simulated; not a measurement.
{"material": "A free film of β (C2/m) Ga2O3 with (-201) faces, 6 layers of cations thick, with its lattice free, bare", "series": ["A free film of β (C2/m) Ga2O3 with (-201) faces, 6 layers of cations thick, bare. What changes is the strain."], "method": "Plane-wave PAW DFT in VASP 6.6.1, with static nuclei and a 600 eV cutoff, on a neutral periodic film of Ga12O18 with 14 Å of vacuum and a dipole correction. It was cut from the crystal's r²SCAN+rVV10 structure (indexed on a cell of 12.246, 3.042 and 5.813 Å at 90.0°, 103.8° and 90.0°), with a face of 3.042 × 7.527 Å at 78.3°. Energies are on a 4×2 k-mesh that is shifted off Γ. Levels are on a 6×2 one with Γ, which can miss a band's edge, and so are HSE06's energies, as differences from r²SCAN+rVV10's. One-shot HSE06 is HSE06's energy and levels on r²SCAN+rVV10's orbitals, without self-consistency. There is no vibrational energy, substrate or electrode. It began as the film that was found at that lattice with the help of the learned potential PET-MAD, whose search is in its own record, and r²SCAN+rVV10 then relaxed its atoms and its face's cell, with steps from PET-MAD. Areas are those before that, and its bonds are compared with the crystal's with that strain undone. Every atom was free, with no symmetry. The other functionals' values are single points on that structure and on its crystal's. By our own marks, a film keeps its phase if at most a twentieth of its middle layers' bonds break, as few are new, and as vectors they lie within 0.35 Å of the crystal's on average. A bond that moves by over 1.2 Å counts as broken.", "known_errors": ["r²SCAN+rVV10's bare surface energies, as means over Wulff shapes, against 17 measured on oxides, nearly all by calorimetry on powders: 28% off on average (our mark is 25%), and 7 are too large in size; the changes between them are 79% off (mark 50%), and 37 of 49 go the right way. This missed our marks. The measurements disagree too: monoclinic ZrO2 has 3.45 J/m² by its heat of solution (Radha et al., 2009), and 1.93 by that of adsorbing water (Drazin and Castro, 2015).", "r²SCAN+rVV10's shifts of the outer atoms, against 18 from diffraction on TiO2, Al2O3, MgO and ZnO: 64% off on average (our mark is 40%), and 12 are too large in size; 16 of 18 have the right sign. This missed our marks.", "The crystals' ionisation energies in HSE06, one-shot or self-consistent, against 9 from photoemission on oxides and GaN: 7% off on average (our mark is 10%), and 3 are too large in size; the changes between them are 71% off (mark 50%), and 24 of 27 go the right way. This missed our marks.", "A search with twice the effort, from another seed, found a lower form, by over 0.02 J/m², in 0 of 40 bare films that keep their phase. The largest gain was 0.00 J/m², or 0% of their mean surface energy.", "The records give the forms so found, but a film with no such start may have missed as much.", "In PBEsol, Quantum ESPRESSO's energies for each area differ from VASP's by 1.1% on average, in 82 of our bare films.", "On average over the 11 of our bare Ga2O3 films that had both, one-shot HSE06 differs from self-consistent HSE06 by 0.3% in the energy for each area, +0.09 eV (+1.2%) in the ionisation energy and +0.02 eV (+0.5%) in the gap."], "thickness_at_the_crystal's_density_nm": 1.41, "r²SCAN+rVV10_phase": "Of the 28 bonds that its middle has as cut, it has broken 0, and it has made 0 new. As vectors they lie 0.08 Å from the crystal's. The coordination there is 4.9. So it keeps its phase.", "energies": {"about": "The film's energy over that of its crystal, for the area of its two faces, so it's their mean.", "surface_energy_J_per_m2": {"r²SCAN+rVV10": 1.276, "r²SCAN": 1.051, "PBEsol": 0.889, "LDA": 1.091, "one-shot HSE06": 0.92, "spread_as_percent_of_the_main_value": 30}, "the_compound's_usual_phase": "β (C2/m)", "the_film's_energy_over_that_phase's_crystal_meV_per_cation": {"r²SCAN+rVV10": 297.6, "r²SCAN": 245.2, "PBEsol": 207.5, "LDA": 254.5, "one-shot HSE06": 214.7}}, "r²SCAN+rVV10_stress": {"principal_strains_percent": [0.97, 0.78], "energy_gained_by_freeing_the_lattice_meV_per_cation": 3.5}, "levels_eV": {"the_top's_vacuum_over_the_bottom's": {"r²SCAN+rVV10": 0.0, "r²SCAN": 0.0, "PBEsol": 0.0, "LDA": 0.0}, "about_the_edges": "Against the vacuum beside each face. The film's own edges are its last filled and first empty levels, wherever in the film they lie. The crystal's edges are those of the bulk, placed by the mean potential at the middle layers' cations, so they leave out surface states and confinement.", "the_film's_own_edges": {"r²SCAN+rVV10": {"top": {"ionisation_energy": 7.98, "electron_affinity": 5.1}, "bottom": {"ionisation_energy": 7.98, "electron_affinity": 5.1}, "gap": 2.88}, "one-shot HSE06": {"top": {"ionisation_energy": 8.83, "electron_affinity": 4.79}, "bottom": {"ionisation_energy": 8.83, "electron_affinity": 4.79}, "gap": 4.03}}, "the_crystal's_edges": {"r²SCAN+rVV10": {"top": {"ionisation_energy": 8.3, "electron_affinity": 5.35}, "bottom": {"ionisation_energy": 8.3, "electron_affinity": 5.35}, "gap": 2.94}, "one-shot HSE06": {"top": {"ionisation_energy": 9.14, "electron_affinity": 5.02}, "bottom": {"ionisation_energy": 9.14, "electron_affinity": 5.02}, "gap": 4.12}}}, "r²SCAN+rVV10_structure": {"about": "Coordinations are Hoppe's effective ones, with their weighted bond lengths. An anion's charge is Bader's, with its hydrogens'. A face's anions are those down to 1.2 Å under its outer layer of cations.", "space_group_within_0.05_A": "C2/m", "its_cut_leaves_two_like_faces": true, "the_crystal": {"coordination": 4.9, "bond_A": 1.931, "bader_charge_e": 1.96, "anions": ["4 O on 3 cations at 1.89 Å, -1.30 e", "2 O on 4 cations at 2.01 Å, -1.31 e"]}, "layers_of_cations_from_the_top": {"coordination": [4.6, 4.7, 4.9, 4.9, 4.7, 4.6], "bond_A": [1.922, 1.932, 1.936, 1.936, 1.932, 1.922], "bader_charge_e": [1.93, 1.93, 1.95, 1.95, 1.93, 1.93]}, "each_face's_anions_and_any_foreign_ones_inside": {"top": ["3 O on 3 cations at 1.89 Å, -1.26 e", "1 O on 4 cations at 2.05 Å, -1.31 e"], "bottom": ["3 O on 3 cations at 1.89 Å, -1.26 e", "1 O on 4 cations at 2.05 Å, -1.31 e"]}, "cell_A": [[3.072, -0.001, 0.0], [1.534, 7.429, 0.0], [0.0, 0.0, 26.7]], "fractional_positions": {"O": "0.2102 0.5913 0.7377; 0.8698 0.2725 0.7124; 0.5354 0.9413 0.7084; 0.7285 0.5542 0.6537; 0.4112 0.1892 0.6352; 0.0755 0.8606 0.6258; 0.9610 0.0876 0.5431; 0.2885 0.4327 0.5412; 0.6286 0.7534 0.5374; 0.1811 0.6475 0.4626; 0.5207 0.9682 0.4588; 0.8480 0.3132 0.4569; 0.7344 0.5406 0.3742; 0.3979 0.2119 0.3648; 0.0809 0.8470 0.3463; 0.2739 0.4598 0.2916; 0.9387 0.1286 0.2876; 0.5986 0.8097 0.2623", "Ga": "0.6554 0.7011 0.7177; 0.3113 0.3899 0.6866; 0.9790 0.0544 0.6760; 0.6348 0.7416 0.6070; 0.4048 0.2003 0.5665; 0.7463 0.5170 0.5017; 0.0630 0.8838 0.4983; 0.4042 0.2006 0.4335; 0.1752 0.6597 0.3930; 0.8304 0.3467 0.3240; 0.4972 0.0112 0.3134; 0.1533 0.7000 0.2823"}}, "run_times": ["a crystal's r²SCAN+rVV10 relaxation in VASP, with steps from PET-MAD (10 atoms): 616 s on 16 vCPUs (AMD EPYC).", "a search of the faces with the learned potential PET-MAD, 2 runs (30 atoms): 102 to 108 s each on 16 vCPUs (AMD EPYC).", "a film's r²SCAN+rVV10 relaxation in VASP, with steps from PET-MAD, 2 runs (30 atoms): 1,111 to 1,160 s each on 16 vCPUs (AMD EPYC, Intel Xeon).", "a film's single points in VASP, in r²SCAN+rVV10, r²SCAN, PBEsol and the LDA, with Bader's charges by critic2 (30 atoms): 667 s on 16 vCPUs (Intel Xeon).", "a film's one-shot HSE06 single point in VASP, after one in r²SCAN+rVV10 (30 atoms): 539 s on 16 vCPUs (AMD EPYC).", "a crystal's single points in VASP, in r²SCAN+rVV10, r²SCAN, PBEsol and the LDA, with Bader's charges by critic2 (10 atoms): 376 s on 8 vCPUs (Intel Xeon).", "a crystal's one-shot HSE06 single point in VASP, after one in r²SCAN+rVV10, 2 runs (10 atoms): 211 to 464 s each on 16 vCPUs (AMD EPYC, Intel Xeon).", "a crystal's single points in VASP, in r²SCAN+rVV10, r²SCAN, PBEsol and the LDA, with Bader's charges by critic2 (10 atoms): 281 s on 16 vCPUs (Intel Xeon)."]}